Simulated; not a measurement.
{"subject": "Segregation of Cu in place of Ru to the coincidence interface of RuAl(110) with N-terminated TiN(111)", "series": ["Guests in place of Ru at the coincidence interface of RuAl(110) with N-terminated TiN(111), in which the guest changes", "Cu in place of Ru at the interfaces of RuAl (CsCl type), in which the other material or the faces that meet changes"], "method": "Plane-wave PAW r²SCAN, at a cutoff of 510 eV, with no spin–orbit coupling, zero-point energy or entropy. The periodic cell has 303 sites and one guest for every 1.64 nm² of the interface, 8.9 Å from its images. Its size is fixed, and its second interface, whose atoms are held, is 12.1 Å away across the RuAl. The learned potential PET-MAD proposed forms at the interface from 104 starts. r²SCAN relaxed 10 of those forms, mostly the likeliest to be lowest. The perfect crystal, in a cell of 128 sites, was searched likewise. Throughout, the perfect crystal included, the guest replaces one Ru atom. It may prefer another sort of site, which isn't compared here. A guest beside a vacancy wasn't tried, and a large one may lie lower there. Nor was it tried on the sites of the TiN or inside that, where it may lie lower. Relaxations ran to 0.015 eV/Å, looser than the program's default, on 3 k-points with a Gaussian smearing of 0.25 eV. Each energy is a single point on 18 k-points, at a smearing of 0.15 eV, with a search for lower electronic states, extrapolated to no smearing. In those the program solves a few k-points and interpolates to the rest, which isn't its default, and the search's trials take a coarser mesh. The other cells' meshes are about as dense. The other methods are such single points on r²SCAN's lowest structures, scaled to their own volume of RuAl: PBEsol (480 eV, lengths × 0.9975) and RPBE (480 eV, lengths × 1.0131). Neighbours are an element's atoms up to 1.25 times as far as its nearest. A segregation energy is a form's energy less that of the guest's lowest form in the perfect crystal, so a negative one means that the interface binds it. Whether the guest would dissolve or precipitate isn't tested.", "known_errors": "In our tests on 6 cases at interfaces, twice the area moved the lowest segregation energy by 0.04 eV on average (8% of the mean size, and at most 0.11 eV), and the change in the work of separation by 0.07 eV on average (8% of the mean size, and at most 0.18 eV). Harder searches on other potentials found a form over 0.05 eV lower, in the bulk or at the interface, in none of 20 random cases, and on the faces in 4 of 20. None of those tests had a compound wire or SiO2. ", "lab_check": "Too few measurements could be compared to pass or fail our segregation energies at interfaces. Against the only one, a loosely measured enthalpy at Al's interface with Al₂O₃, r²SCAN bound the guest too weakly, by 57% of the measured size.", "clean_interface": {"method": "r²SCAN", "surface_cells_of_wire_and_partner": [13, 21], "angle_between_their_shortest_lattice_vectors_deg": 11.3, "wire_strain_percent": 0, "partner_principal_strains_percent": [1.7, -1.2], "wire_thickness_A": 12.1, "partner_thickness_A": 8.9, "wire_atoms_in_a_full_layer": 26, "wire_atoms_added_at_the_interface": 0, "wires_outer_layers": [{"atoms": 26, "spacing_from_the_partners_first_layer_A": 1.68}], "pairs_across_the_interface": {"Al-N": {"shortest_A": 1.88, "within_2.3_A": {"pairs_per_nm2": 9.2, "mean_A": 2.01}}, "Al-Ti": {"shortest_A": 2.77, "within_3.37_A": {"pairs_per_nm2": 12.8, "mean_A": 3.13}}, "Ru-N": {"shortest_A": 1.94, "within_2.6_A": {"pairs_per_nm2": 14.1, "mean_A": 2.15}}, "Ru-Ti": {"shortest_A": 2.65, "within_3.67_A": {"pairs_per_nm2": 20.2, "mean_A": 3.22}}}, "work_of_separation_J_m2": 2.64, "work_of_parting_one_layer_within_the_wire_J_m2": 4.56, "found_by": "learned potentials' searches over translations and the number of the wire's formula units, with the lowest forms relaxed in r²SCAN. The orientation and termination were chosen, and the interface was kept sharp."}, "in_the_perfect_crystal": [{"form": "in place of Ru", "r²SCAN": {"site_without_the_guest": {"neighbours": "8 Al at a mean 2.58 Å and 6 Ru at a mean 2.98 Å", "Voronoi_volume_A3": 13.3}, "guest_to_neighbours_A": {"Al": [2.64, 2.64, 2.64, 2.64, 2.64, 2.64, 2.64, 2.64], "Ru": [2.93, 2.93, 2.93, 2.93, 2.93, 2.93]}, "guest_Voronoi_volume_A3": 13.7, "largest_move_of_the_host_A": 0.06, "guest_Bader_charge_e": -0.72}}], "at_the_interface": [{"form": "in place of Ru, 0.9 Å from the plane", "such_places_per_nm2": 0.61, "r²SCAN": {"site_without_the_guest": {"neighbours": "1 N at a mean 1.94 Å and 6 Al at a mean 2.58 Å", "Voronoi_volume_A3": 12.6}, "guest_to_neighbours_A": {"N": [1.95], "Al": [2.53, 2.53, 2.56, 2.57, 2.62, 2.65]}, "guest_Voronoi_volume_A3": 12.5, "largest_move_of_the_host_A": 0.05, "guest_Bader_charge_e": -0.48, "segregation_energy_eV": -0.46}}, {"form": "in place of Ru, 0.9 Å from the plane", "such_places_per_nm2": 0.61, "r²SCAN": {"site_without_the_guest": {"neighbours": "1 N at a mean 1.98 Å and 6 Al at a mean 2.59 Å", "Voronoi_volume_A3": 12.8}, "guest_to_neighbours_A": {"N": [1.98], "Al": [2.53, 2.53, 2.57, 2.62, 2.62, 2.72]}, "guest_Voronoi_volume_A3": 12.8, "largest_move_of_the_host_A": 0.07, "guest_Bader_charge_e": -0.41, "segregation_energy_eV": -0.44}}, {"form": "in place of Ru, 0.9 Å from the plane", "such_places_per_nm2": 0.61, "r²SCAN": {"site_without_the_guest": {"neighbours": "1 N at a mean 1.98 Å and 6 Al at a mean 2.56 Å", "Voronoi_volume_A3": 12.3}, "guest_to_neighbours_A": {"N": [1.98], "Al": [2.51, 2.51, 2.53, 2.55, 2.59, 2.65]}, "guest_Voronoi_volume_A3": 12.3, "largest_move_of_the_host_A": 0.09, "guest_Bader_charge_e": -0.48, "segregation_energy_eV": -0.41}}, {"form": "in place of Ru, 0.7 Å from the plane", "such_places_per_nm2": 0.61, "r²SCAN": {"site_without_the_guest": {"neighbours": "2 N at a mean 2.10 Å, 6 Al at a mean 2.64 Å and 1 Ti at a mean 2.74 Å", "Voronoi_volume_A3": 12.1}, "guest_to_neighbours_A": {"N": [2.21, 2.32], "Al": [2.46, 2.53, 2.54, 2.55, 2.61, 2.64], "Ru": [2.77, 2.79, 3.0, 3.23], "Ti": [2.87]}, "guest_Voronoi_volume_A3": 12.0, "largest_move_of_the_host_A": 0.22, "guest_Bader_charge_e": -0.41, "segregation_energy_eV": -0.39}}, {"form": "in place of Ru, 0.9 Å from the plane", "such_places_per_nm2": 0.61, "r²SCAN": {"site_without_the_guest": {"neighbours": "1 N at a mean 1.94 Å and 6 Al at a mean 2.58 Å", "Voronoi_volume_A3": 12.6}, "guest_to_neighbours_A": {"N": [1.97], "Al": [2.53, 2.53, 2.57, 2.6, 2.61, 2.63]}, "guest_Voronoi_volume_A3": 12.5, "largest_move_of_the_host_A": 0.07, "guest_Bader_charge_e": -0.47, "segregation_energy_eV": -0.31}}, {"form": "in place of Ru, 0.9 Å from the plane", "such_places_per_nm2": 0.61, "r²SCAN": {"site_without_the_guest": {"neighbours": "1 N at a mean 1.97 Å and 6 Al at a mean 2.58 Å", "Voronoi_volume_A3": 12.7}, "guest_to_neighbours_A": {"N": [1.95], "Al": [2.5, 2.53, 2.58, 2.59, 2.66, 2.67]}, "guest_Voronoi_volume_A3": 12.7, "largest_move_of_the_host_A": 0.09, "guest_Bader_charge_e": -0.5, "segregation_energy_eV": -0.3}}, {"form": "in place of Ru, 0.7 Å from the plane (the tightest site)", "such_places_per_nm2": 0.61, "r²SCAN": {"site_without_the_guest": {"neighbours": "3 N at a mean 2.24 Å, 6 Al at a mean 2.63 Å, 1 Ti at a mean 2.65 Å and 4 Ru at a mean 3.00 Å", "Voronoi_volume_A3": 11.9}, "guest_off_that_site_A": 0.42, "guest_to_neighbours_A": {"N": [2.13], "Al": [2.44, 2.51, 2.52, 2.58, 2.59, 2.7], "Ru": [2.77, 2.79, 2.87, 3.27], "Ti": [2.87]}, "guest_Voronoi_volume_A3": 12.3, "largest_move_of_the_host_A": 0.17, "guest_Bader_charge_e": -0.45, "segregation_energy_eV": 0.04}}, {"form": "in place of Ru, 2.9 Å from the plane (the roomiest site)", "such_places_per_nm2": 0.61, "r²SCAN": {"site_without_the_guest": {"neighbours": "8 Al at a mean 2.59 Å and 6 Ru at a mean 2.97 Å", "Voronoi_volume_A3": 13.3}, "guest_to_neighbours_A": {"Al": [2.61, 2.62, 2.63, 2.65, 2.65, 2.65, 2.66, 2.72], "Ru": [2.82, 2.84, 2.87, 2.94, 2.94, 2.97]}, "guest_Voronoi_volume_A3": 13.7, "largest_move_of_the_host_A": 0.16, "guest_Bader_charge_e": -0.55, "segregation_energy_eV": 0.08}}], "lowest_form": {"segregation_energy_eV": {"r²SCAN": -0.46, "PBEsol": -0.46, "RPBE": -0.4}, "agreement": "The methods agree on the sign. In r²SCAN, PBEsol and RPBE the interface binds the guest. They span 0.06 eV, or 13% of the largest."}, "cohesion": {"method": "The cell is parted between its two materials by 13 Å of vacuum, with a dipole correction, and relaxed. The change in the work of separation is the guest's energy on the faces less that in its lowest form at the interface (Rice and Wang's measure), so a positive one strengthens it and a negative one embrittles it. This is ideal brittle parting, with no plasticity, and it matters only as far as the guest gathers there. r²SCAN relaxed 3 of the potential's forms on the faces. The two materials stay joined at the cell's second interface.", "lab_check": "This sort missed its lab check, of the sign of a guest's effect on adhesion. With the guest in the lowest form that counted on either face, r²SCAN (in some cases r²SCAN+rVV10) had the right sign in 12 of 13 cases where it lowers a measured adhesion, and in 6 of 11 where it raises one (3 of 11 before we found values on oxides' faces unsound, and stopped counting them). With the guest kept on the wire's face those were 9 of 13 and 9 of 11. Most of the measurements are loose, and a bare face can be far more reactive than a real one.", "doubts": ["Some of these results are doubtful; see the notes after them."], "with_the_guest_on_the_face_of_the_wire": {"form": "in place of Ru, in the outermost plane of the face of RuAl", "r²SCAN": {"site_without_the_guest": {"neighbours": "6 Al at a mean 2.58 Å and 4 Ru at a mean 2.98 Å"}, "guest_to_neighbours_A": {"Al": [2.57, 2.57, 2.62, 2.62, 2.63, 2.63], "Ru": [2.88, 2.88, 2.92, 2.92]}, "largest_move_of_the_host_A": 0.07, "guest_Bader_charge_e": -0.67, "change_in_work_function_eV": -0.02, "segregation_energy_eV": -0.49}, "change_in_work_of_separation_eV_per_guest": {"r²SCAN": -0.03, "PBEsol": -0.14, "RPBE": -0.12}, "at_this_coverage": {"r²SCAN": {"J_m2": 0.0, "percent_of_the_clean_work": -0.1}}, "agreement": "In PBEsol and RPBE it lowers the work of separation of the interface. In r²SCAN the value is within 0.05 eV of zero. They span 0.11 eV, or 79% of the largest."}, "with_the_guest_on_the_face_of_the_other_material": {"form": "1.0 Å beyond the outermost plane of the face of TiN, with one Ru site left empty on the other face", "r²SCAN": {"site_without_the_guest": {"neighbours": "6 Al at a mean 2.58 Å and 4 Ru at a mean 2.98 Å"}, "guest_to_neighbours_A": {"N": [1.96, 1.97, 1.97], "Ti": [2.55, 2.58, 2.59]}, "largest_move_of_the_host_A": 0.11, "guest_Bader_charge_e": 0.77, "change_in_work_function_eV": -0.54, "segregation_energy_eV": 0.46}, "change_in_work_of_separation_eV_per_guest": {"r²SCAN": 0.91, "PBEsol": 0.55, "RPBE": 0.86}, "at_this_coverage": {"r²SCAN": {"J_m2": 0.09, "percent_of_the_clean_work": 3.4}}, "agreement": "The methods agree on the sign. In r²SCAN, PBEsol and RPBE it raises the work of this parting, which isn't the easiest. They span 0.36 eV, or 40% of the largest."}, "notes_on_the_results": {"doubts": ["In r²SCAN, on the faces, the cell without the guest is magnetic, which may be an artefact."]}}, "structure": {"about": "The lowest form at the interface, relaxed in r²SCAN, in Å, from the guest outwards. The interface is normal to z.", "cell": [[-2.983, 8.436, 0.0], [-17.896, -4.218, 0.0], [0.043, -0.632, 20.997]], "atoms": "Cu 0.00 0.00 0.00; N -0.38 0.05 1.92; Al -1.46 -0.02 -2.06; Al -1.45 2.07 0.05; Al 1.58 -0.01 -2.02; Al -1.46 -2.12 0.01; Al 1.55 -2.10 0.14; Al 1.57 2.14 0.07; Ru 0.06 2.08 -1.90; Ru 0.08 -2.11 -1.90; Ru -2.89 -0.06 0.08; Ru 3.01 -0.04 0.08; Ti 0.93 -1.06 2.91; N 2.57 -0.62 1.93; N 0.62 -2.71 1.77; N 1.61 2.16 1.95; Ti -0.06 1.70 2.94; Ti -2.05 -0.43 2.82; N -1.27 2.85 1.77; N -2.42 -2.15 1.70; N -3.38 0.74 1.85; Ru 0.07 -0.02 -4.07; Ru -2.94 2.12 -1.90; Ru -2.94 -2.15 -1.95; Ru -0.01 -4.16 0.31; Ru 3.06 2.10 -1.93; Ru 3.08 -2.12 -1.89; Ru 0.01 4.22 0.20; Ti 2.92 1.10 2.93; Ti -1.04 -3.30 2.76; N 1.26 0.55 4.22; N -0.76 -1.66 4.14; N -1.73 1.18 4.16; Al -1.43 2.09 -4.05; Al -1.42 -2.12 -4.06; Al 1.56 2.09 -4.06; Al 1.58 -2.12 -4.04; Al -4.39 2.04 0.16; Ti -3.07 2.33 2.93; Al -4.44 -0.02 -1.97; Al -1.43 4.21 -1.96; Al -1.40 -4.23 -1.97; Al 1.51 4.19 -1.99; Al -4.48 -2.11 0.05; Al 4.59 -0.02 -1.99; Al 4.60 2.04 0.04; Ru -2.94 -0.01 -4.09; Al 4.58 -2.16 0.26; Ru 3.07 -0.02 -4.08; Ru -2.99 -4.17 0.33; Ti 1.89 3.93 2.77; N 4.53 1.59 1.90; N 3.58 -3.24 1.88; Ti 1.94 -3.91 2.82; Ti 3.92 -1.68 3.00; Ru 3.15 4.21 0.04; N 2.25 -2.24 4.21; N 0.27 3.40 4.17; Ti -0.42 0.05 5.41; N -3.73 -1.01 4.11; Ti -4.05 -2.67 2.88; N -4.40 3.37 1.66; Ti -5.06 0.14 2.81; Ru 0.07 4.20 -4.08; Ru -5.85 -0.04 0.19; N -5.37 -1.56 1.75; Ru 0.08 -4.23 -4.06; N 5.55 -1.22 1.84; N 4.25 -0.02 4.22; N 3.24 2.78 4.21; N 0.26 -4.41 4.10; N 3.54 4.51 1.94; Ti 2.58 -0.55 5.46; Ti 0.60 -2.80 5.35; Ti 1.60 2.22 5.41; Ru 6.09 -0.06 0.15; Ti -2.39 -2.19 5.29; N -2.73 -3.84 4.08; Ti -1.40 2.85 5.37; Al -4.41 2.10 -4.04; Al -1.44 -0.01 -6.20; Ti -3.41 0.64 5.34; Al -4.43 -2.12 -4.06; Al 1.57 -0.01 -6.18; Al -4.40 -4.24 -1.99; Al 4.54 2.10 -4.07; Al 4.55 -2.13 -4.05; N -4.45 -4.39 1.74; Ru 0.07 -2.11 -6.15; N -4.72 1.80 4.12; Ti 4.85 3.32 2.83; Ru 0.07 2.10 -6.18; Ru -5.89 2.12 -1.88; Al 4.58 4.19 -2.08; Ru -2.91 -4.23 -4.07; Ti 5.89 0.50 2.88; Ru -5.93 -2.15 -1.91; Ru 3.04 4.21 -4.09; Ru 6.02 -2.15 -1.91; Ru 6.06 2.08 -1.98; N 0.93 -1.08 6.60; N -6.42 1.27 1.76; N -0.08 1.68 6.64; N -2.07 -0.50 6.53; Ru -2.91 2.10 -6.17; Ru -2.93 -2.11 -6.17; Ru -5.90 -0.01 -4.05; Ru 3.05 2.10 -6.18; Ru 3.07 -2.12 -6.17; Ti 4.61 1.63 5.40; Ru 6.04 -0.02 -4.08; Ru -5.88 -4.32 0.24; N 5.24 -2.86 4.21; Ti 3.58 -3.38 5.40; Ti -6.08 2.91 2.87; N 2.91 1.10 6.66; Ru 6.09 4.15 0.10; N -1.08 -3.29 6.53; Ti -1.41 -4.96 5.33; Al -7.33 2.04 0.11; N -3.07 2.29 6.57; Al -4.42 -0.01 -6.20; Al -1.42 -4.22 -6.18; Al -1.41 4.21 -6.20; Al -7.39 -0.01 -1.94; Al 1.57 4.20 -6.21; Al 4.57 -0.01 -6.19; Al -7.43 -2.13 0.20; Ti -5.39 -1.60 5.31; N -5.72 -3.26 4.11; N 7.53 1.01 1.65; N 6.53 3.78 1.95; Al 7.54 -0.03 -2.00; N 6.22 2.16 4.19; Al 7.53 2.08 0.03; Ti 6.86 -2.30 2.99; Ti 3.57 4.45 5.41; Ti 5.58 -1.14 5.43; N -6.71 -0.42 4.13; Al 7.59 -2.16 0.08; N 3.92 -1.72 6.63; N 1.91 -3.92 6.58; Ti -7.04 -2.10 2.94; N 1.92 3.90 6.62; Ti -0.76 -1.68 7.87; Ti 1.22 0.56 7.98; N -4.07 -2.72 6.52; Ti -4.42 -4.37 5.34; Ti -1.76 1.17 7.92; N -5.06 0.11 6.52; Ru 0.06 -0.01 -8.31; Ti -6.04 -4.93 2.90; Ru -5.90 -4.23 -4.09; N 5.23 4.98 4.19; N 7.22 -0.62 4.16; N -7.35 -3.69 1.65; Ti -6.37 1.25 5.33; Ru 6.05 4.21 -4.10; Ti 0.26 3.37 7.81; Ti 2.25 -2.30 7.89; Ti -8.08 0.68 2.82; Al -1.45 -2.12 -8.22; N -8.34 -1.09 1.84; Al 1.59 -2.12 -8.21; Al -1.41 2.09 -8.28; Ti -3.75 -1.07 7.74; Al -7.37 2.10 -4.05; Al 1.56 2.09 -8.28; Al -4.40 -4.23 -6.18; Al -7.39 -2.12 -4.05; Al 4.53 4.20 -6.20; Ru -5.88 2.10 -6.16; Al -7.42 -4.24 -2.00; Ru -5.90 -2.11 -6.17; Al 7.51 -2.13 -4.07; Ti 7.86 2.70 2.91; Al 7.55 2.10 -4.06; Ru 3.09 0.01 -8.30; Ru -8.85 0.02 0.20; Ru -2.94 -0.01 -8.36; N 8.51 -1.75 1.77; Al 7.56 4.21 -2.00; Ru 6.04 2.10 -6.17; N 5.90 0.52 6.63; N 4.90 3.33 6.63; Ru 6.05 -2.13 -6.21; Ti 4.23 -0.07 7.87; Ti 3.28 2.78 7.88; N -0.43 -0.01 8.97; Ti 0.24 -4.45 7.82; Ru 9.02 -0.08 0.28; N -7.70 2.37 4.11; Ti -2.75 -3.85 7.80; Ti 6.84 5.51 2.86; N 0.59 -2.79 8.79; Ru -8.85 -2.14 -1.88; Ru -8.86 2.12 -1.94; Ti 6.56 3.85 5.40; Ru 0.08 -4.22 -8.32; Ru 0.10 4.18 -8.35; Ti 7.56 1.03 5.38; Ti 8.88 -0.11 2.93; N -6.05 2.91 6.53; N -2.41 -2.13 8.80; Ti -4.70 1.77 7.96; N 2.62 -0.56 9.04; Ru 9.03 -2.12 -1.95; N 1.59 2.32 9.09; N -3.41 0.50 8.87; N -1.52 2.85 8.97; Al -4.36 2.11 -8.26; Al -4.45 -2.11 -8.27; Al -7.37 0.00 -6.19; Al 4.54 2.10 -8.26; Al 4.59 -2.12 -8.28; N -9.40 1.74 1.74; Ru -8.86 -0.01 -4.06; Al 7.54 -0.01 -6.20; Ru -2.92 -4.22 -8.31; N 6.89 -2.32 6.61; Ru 3.06 4.18 -8.37; Ti -7.38 -3.77 5.36; N -7.04 -2.12 6.58; Ru 9.01 -0.01 -4.08; Ti 5.24 -2.88 7.93; Ti -8.37 -0.99 5.36; N -8.70 -2.66 4.16; N -6.04 -4.91 6.55; N -1.44 -4.91 8.79; N 3.56 -3.47 8.88; Ru -5.88 0.02 -8.35; Ti -5.72 -3.24 7.86; Ti -6.68 -0.45 7.76; Ti 6.23 2.18 7.84; N 4.64 1.65 9.00; Ti 8.56 -1.76 5.38; N -7.70 -5.47 4.12; Ru 6.07 0.02 -8.34; Al 1.60 -0.05 -10.26; N -8.03 0.71 6.55; Al -1.39 -0.02 -10.36; N -5.37 -1.53 8.90; Ru 0.13 -2.12 -10.30; N -9.69 0.16 4.15; Al -10.34 2.06 0.04; Al -7.41 -4.23 -6.20; Ru 0.20 1.39 10.46; Al 7.53 4.21 -6.19; N 5.56 -1.18 8.99; N 3.62 4.41 8.98; N 7.88 2.72 6.62; Ti 7.23 -0.64 7.80; Ti 5.28 5.01 7.93; N -4.36 -4.33 8.86; N -6.35 1.18 8.80; Ti -9.36 1.84 5.34; Ru -2.87 -2.07 -10.34; Ru 3.17 1.39 10.40; Ru 3.06 -2.10 -10.34; Ru -8.89 2.10 -6.15; Ru -8.87 -2.12 -6.18; Ru -5.92 -4.21 -8.28; N 6.89 5.54 6.59; Ru -2.85 2.10 -10.44; N 8.89 -0.08 6.58; Ru 6.02 4.18 -8.32; Ru 9.00 -2.12 -6.20; Al -1.39 4.24 -10.30; Al -7.42 2.12 -8.18; Al -1.43 -4.23 -10.33; Ti -7.65 2.37 7.92; Al -7.39 -2.10 -8.26; Al 4.62 -0.04 -10.31; Al 1.57 4.25 -10.40; Al -10.38 2.10 -4.07; Al -4.40 -0.59 10.48; Al 7.56 2.11 -8.25; Al 7.53 -2.12 -8.32; N 7.54 0.95 9.09; N 6.60 3.95 9.00; Al -4.45 -4.16 -10.29; Ti -8.70 -2.64 7.81; Al 4.49 4.26 -10.37; Ru -6.00 2.11 -10.30; Ru -8.89 -0.01 -8.31; Ru -5.96 -2.07 -10.42; Ru 6.01 -2.09 -10.45; Ti -7.68 -5.45 7.83; N -7.35 -3.76 9.09; N -8.33 -0.99 8.98; Ru 8.99 0.01 -8.37; Ru 6.02 2.18 -10.49; N 8.52 -1.65 8.91; Ti -9.64 0.19 7.88; Al -7.44 0.04 -10.34; Al 7.49 6.32 -8.25; Al 7.58 0.01 -10.46; N -9.34 1.91 8.80; Al -7.39 -4.21 -10.29; Al 7.50 4.25 -10.30; Ru 6.03 6.29 -10.46; Ru -8.93 2.16 -10.35; Ru 9.05 1.55 10.46"}, "run_times": ["relaxations with the learned potential PET-MAD, which propose the guest's sites, 3 runs (128 to 303 atoms): 42 to 801 s each on 16 vCPUs (AMD EPYC).", "r²SCAN relaxation, 2 runs (128 atoms): 128 to 170 s each on 8 vCPUs (AMD EPYC).", "r²SCAN single point, with a search for lower electronic states, in the DFT code, 2 runs (128 to 303 atoms): 37 to 233 s each on one H200.", "r²SCAN single point, with a search for lower electronic states, in the DFT code (128 atoms): 369 s on 16 vCPUs (Intel Xeon).", "PBEsol stresses of the perfect crystal, for its lattice, in the DFT code (2 atoms): 5 s on 16 vCPUs (AMD EPYC).", "PBEsol single point, with a search for lower electronic states, in the DFT code (128 atoms): 117 s on 16 vCPUs (Intel Xeon).", "PBEsol single point, with a search for lower electronic states, in the DFT code, 3 runs (128 to 303 atoms): 22 to 68 s each on one H200.", "RPBE stresses of the perfect crystal, for its lattice, in the DFT code (2 atoms): 5 s on 16 vCPUs (AMD EPYC).", "RPBE single point, with a search for lower electronic states, in the DFT code (128 atoms): 131 s on 16 vCPUs (AMD EPYC).", "RPBE single point, with a search for lower electronic states, in the DFT code, 4 runs (128 to 303 atoms): 24 to 91 s each on one H100.", "r²SCAN relaxation, 12 runs (303 atoms): 341 to 1,128 s each on 16 vCPUs (AMD EPYC, Intel Xeon).", "r²SCAN single point, with a search for lower electronic states, in the DFT code, 6 runs (303 atoms): 1,248 to 4,594 s each on 32 vCPUs (AMD EPYC, Intel Xeon).", "r²SCAN single point, with a search for lower electronic states, in the DFT code, 5 runs (303 atoms): 76 to 203 s each on one H100.", "PBEsol single point, with a search for lower electronic states, in the DFT code, 3 runs (303 atoms): 45 to 74 s each on one H100.", "RPBE single point, with a search for lower electronic states, in the DFT code, 2 runs (303 atoms): 43 to 70 s each on one H200.", "r²SCAN relaxation (303 atoms): 37 s on one H200.", "r²SCAN relaxation, 4 runs (303 atoms): 22 to 37 s each on one H100."]}